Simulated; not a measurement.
{"formula": "Zr2CuAu", "space_group": "Pmma", "property": "relaxed structure and formation energy", "method": {"name": "r²SCAN", "program": "our DFT code", "known_error": "On alloys and other crystals with few anions or none in our tests, it missed measured formation enthalpies by 0.05 eV per atom and volumes by 1.5% on average. Its competing phases and elements may have used any of our builds. Put on one zero, their energies agreed within 0.13 meV per atom in nine of ten, but about one magnetic run in fifty ended in another state."}, "notes": ["A learned potential took the relaxation's first steps, and DFT finished it. No distortion of lower symmetry was looked for, except any that an order of spins or orbitals brings, so the crystal may be unstable against one.", "The values with spin–orbit coupling rest on a further run, with no atom moved. All the others leave it out. In our tests on six compounds, our DFT code and VASP differed by 0.01 eV per atom on average in the coupling's effect on the formation energy.", "The hull is built from a list of measured and predicted phases of these elements, in the same method. Most of those were relaxed by a learned potential and then loosely by DFT, which in a few left the potential's cell as it was.", "In our tests the cohesive energies of 22 transition metals missed by 0.4 eV per atom on average, and a compound carries its elements' errors in proportion.", "The states at the Fermi level are averaged over about 0.1 eV.", "A label such as Zr1 counts that element's sites, in the structure's order.", "The formation energy is relative to ω-Zr (lower in r²SCAN than its usual form), fcc Cu and fcc Au.", "Our list of phases has no other structure of this formula, so none was compared."], "structure": {"cell": {"a": 4.886, "b": 4.833, "c": 6.362}, "sites": [["Zr", "2e", 0.25, 0, 0.1526], ["Zr", "2f", 0.25, 0.5, 0.8448], ["Cu", "2e", 0.25, 0, 0.6104], ["Au", "2f", 0.25, 0.5, 0.3837]], "relaxed_in": "r²SCAN", "before_relaxation": {"source": "a calculated one from the Open Quantum Materials Database", "space_group": "Pmma", "cell": {"a": 4.914, "b": 4.863, "c": 6.422}, "sites": [["Zr", "2e", 0.25, 0, 0.1512], ["Zr", "2f", 0.25, 0.5, 0.8473], ["Cu", "2e", 0.25, 0, 0.6126], ["Au", "2f", 0.25, 0.5, 0.384]]}}, "values": {"formation_energy_eV_per_atom": -0.344, "energy_above_hull_meV_per_atom": 45, "cohesive_energy_eV_per_atom": 5.02, "band_gap_eV": 0.0, "states_at_fermi_level_per_eV_per_atom": 0.56, "unenhanced_sommerfeld_coefficient_mJ_per_K2_per_mol_of_atoms": 1.32, "density_g_per_cm3": 9.79, "volume_Å3_per_atom": 18.78, "magnetic_order": "none", "formation_energy_with_spin_orbit_eV_per_atom": -0.363, "band_gap_with_spin_orbit_eV": 0.0, "states_at_fermi_level_with_spin_orbit_per_eV_per_atom": 0.56, "dimensions_of_bonding": 3, "is_polar": false, "nearest_neighbours_Å": {"Cu–Au": 2.81, "Zr–Au": 2.83, "Zr–Cu": 2.84}, "neighbours": {"Zr1": "2 Au at 2.83 Å, 4 Cu (2 at 2.87, 1 at 2.91 and 1 at 3.45 Å) and 8 Zr (2 at 3.11, 2 at 3.12 and 4 at 3.44 Å)", "Zr2": "2 Cu at 2.84 Å, 4 Au (2 at 2.84, 1 at 2.93 and 1 at 3.43 Å) and 8 Zr (2 at 3.11, 2 at 3.14 and 4 at 3.44 Å)", "Cu": "2 Au at 2.81 Å, 2 Cu at 2.82 Å and 6 Zr (5 at 2.84 to 2.91 and 1 at 3.45 Å) [4 more Au at 3.44 Å]", "Au": "2 Cu at 2.81 Å, 6 Zr (5 at 2.83 to 2.93 and 1 at 3.43 Å) and 2 Au at 2.86 Å"}, "lowest_mixture_of_other_formulas": [{"formula": "Zr7Cu10", "space_group": "Cmce", "share_of_atoms": 0.425, "formation_energy_eV_per_atom": -0.183, "structure_is_from": "the Materials Project"}, {"formula": "ZrAu", "space_group": "P4/nmm", "share_of_atoms": 0.35, "formation_energy_eV_per_atom": -0.599, "structure_is_by_analogy": true}, {"formula": "Zr2Au", "space_group": "I4/mmm", "share_of_atoms": 0.225, "formation_energy_eV_per_atom": -0.452, "structure_is_from": "the Materials Project"}], "energy_above_that_mixture_meV_per_atom": 45}, "notes_on_the_results": {"notes": ["No lower state came from starting with parallel or opposed spins."]}, "run_times": {"relaxation_and_ground_state": ["The learned potential PET-MAD, first guess at the structure, which DFT may not use (8 atoms): 10 s on 4 vCPUs (AMD EPYC).", "Our DFT code, r²SCAN single point, 9 runs (8 atoms): from 17 s (200 k-points, light settings) to 39 s (200 k-points, spin-polarised, light settings) on 4 vCPUs (Intel Xeon), summing to 4.3 min.", "Our DFT code, r²SCAN single point, 2 runs (16 atoms, 100 k-points, spin-polarised, light settings): 13 to 18 s each on 16 vCPUs (Intel Xeon).", "Our DFT code, r²SCAN relaxation (8 atoms, 240 k-points, 5 steps): 10 s on 16 vCPUs (Intel Xeon).", "Our DFT code, r²SCAN single point with band energies (8 atoms, 294 k-points, bands at 264 k-points): 12 s on 16 vCPUs (Intel Xeon).", "Our DFT code, r²SCAN single point with density of states (8 atoms, 108 k-points, 864-point k-mesh for the density of states): 23 s on 4 vCPUs (Intel Xeon).", "Our DFT code, r²SCAN+SOC single point with density of states (8 atoms, 108 k-points, 864-point k-mesh for the density of states): 33 s on 16 vCPUs (Intel Xeon).", "Together these used 42 vCPU-minutes."]}}